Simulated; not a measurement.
{"formula": "KAgPuS3", "space_group": "Cmcm", "property": "magnetic ground state among collinear orders", "method": {"name": "r²SCAN+rVV10", "program": "dft", "known_error": "On compounds of Ce, Yb and the actinides in our tests, it told rightly whether a magnet has a net moment or is an antiferromagnet in 29 of 41, and gave moments to 30 of 43 that have no magnetic order."}, "notes": ["The moments are spins alone, and a site's is that within a sphere whose radius is about 0.4 of its atom's shortest bond.", "A label such as S1 counts that element's sites, in the structure's order.", "The values with spin–orbit coupling rest on a further run, with no atom moved and the spins started along c. All the others leave it out. A small change in an actinide's spin doesn't show that the coupling matters little.", "A partly filled 5f shell has several states in r²SCAN, and a calculation can end in one that is up to 0.1 eV per atom above the lowest, with another gap and another ranking of the magnetic orders.", "The moments on plutonium are the spins alone, without the orbital moment, which opposes the spin and is usually as large or larger. The real moments on plutonium, and their order, may be quite different, or they may vanish. With five 5f electrons plutonium's real moment is about 1 μB at most, and with six it is zero, so a larger spin here doesn't mean a larger real moment.", "r²SCAN puts the filled 5f levels of plutonium too high and the empty ones too low, so the real gap may be much wider than r²SCAN's."], "caution": "Some of these results are doubtful; see the notes after them.", "structure": {"cell": {"a": 4.093, "b": 13.676, "c": 10.436}, "sites": [["K", "4c", 0, 0.2601, 0.25], ["Ag", "4c", 0, 0.5482, 0.25], ["Pu", "4a", 0, 0, 0], ["S", "4c", 0, 0.9373, 0.25], ["S", "8f", 0, 0.3723, 0.539]], "relaxed_in": "r²SCAN+rVV10", "starting_structure": "a guess, made by putting other elements into another crystal's structure, and relaxing or resizing it with learned potentials"}, "values": {"magnetic_order": "antiferromagnetic", "kind_of_order_is_decided_in_this_method": false, "net_moment_μB_per_formula_unit": 0.0, "site_moments_μB": {"Ag": [0.05, -0.05], "Pu": [4.11, -4.11], "S1": [0.09, -0.09], "S2": [0.09, -0.09]}, "with_spin_orbit": {"sizes_of_spin_moments_μB": {"Pu": 3.9}}, "without_it_on_the_same_k_points": {"sizes_of_spin_moments_μB": {"Pu": 4.11}}, "list_of_orders": [{"order": "the ground state's order (spins opposed in none of the Pu–Pu pairs at 4.09 Å, none at 5.22 Å and all at 7.14 Å)", "energy_meV_per_magnetic_atom": -0.5}, {"order": "parallel spins", "energy_meV_per_magnetic_atom": 0}, {"order": "spins opposed in none of the Pu–Pu pairs at 4.09 Å, half at 5.22 Å and all at 7.14 Å", "energy_meV_per_magnetic_atom": 10.0}, {"order": "spins opposed in none of the Pu–Pu pairs at 4.09 Å, half at 5.22 Å and none at 7.14 Å", "energy_meV_per_magnetic_atom": 10.5}, {"order": "spins opposed in none of the Pu–Pu pairs at 4.09 Å, all at 5.22 Å and all at 7.14 Å", "energy_meV_per_magnetic_atom": 18.8}]}, "ground_state": {"method": "r²SCAN+rVV10", "program": "dft", "energy_above_hull_meV_per_atom": 0}, "notes_on_the_results": {"notes": ["By their coarse meshes of k-points, the list's energies can be several meV off.", "The magnetic order is undecided, since the lowest states are too close to rank with confidence. One of them has a net moment of 4.0 μB per formula unit, and the values are for another. Spins are parallel out to 6.63 Å, and opposed in all of the Pu–Pu pairs at 7.14 Å and in none at 8.19 Å. The spins form alternating (010) layers, 6.8 Å apart. The pairs that S bridges at over 140° are Pu–S–Pu at 5.22 Å (144°), all parallel.", "This is the lowest state found from nine collinear starts. The list's distances and energies, per Pu, are from rougher runs with fewer k-points, on the structure relaxed from parallel spins. With the full k-points, and relaxed only where that promised a gain, this state lies 0.5 meV per Pu below parallel spins. Relaxing this order promised next to no gain, so its structure is the one to which the parallel start relaxed. The list leaves out further states, from +19.5 up."]}}